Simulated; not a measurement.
{"formula": "La3Al2Sn2", "space_group": "Immm", "property": "orbital make-up of the electronic states", "method": {"name": "r²SCAN, with Löwdin's projections of the states", "program": "our DFT code", "known_error": "In our tests on 61 crystals, our DFT code and VASP agreed within 0.05 eV on a centre and 1 point on a share nine times in ten, but another choice of orbitals often changes a share by 10 to 60% of itself, and typically moves a centre by 0.1 eV, or by 0.3 for an early metal's d and 0.7 for a metal's p."}, "notes": ["Our DFT code projects the states on free atoms' orbitals, made orthogonal by Löwdin's method, and our own script averages over energy, so counts and shares are approximate.", "A shell's centre is the mean energy of the middle 80% of its filled states, over all its element's atoms, and its marks are the means around their 10% and 90% points. Its count includes its share of the bonds, so a formally empty shell has one too.", "Energies are from the Fermi level, and states are counted down to −12 eV, or −17 for La 5d, Al 3p, Sn 5s and Sn 5p. A shell may have gaps between its marks, so its centre is a mean and needn't be a level. Weight in a distant band can pull a mark far out, and the centre too.", "Densities of states are of both spins, and are converged to about 5%, except beside narrow peaks and in dips. Those at the Fermi level are averaged over about 0.1 eV, so beside a steep edge they take in its tail.", "The rest of the states lies in shells that aren't named, such as most elements' outer s, or in no orbital, as between the atoms. Most metals' empty p shells aren't projected on, so their neighbours' counts and shares take in part of that weight.", "The d shell of La is wide enough to take in part of the neighbours' states, so its weight in the filled states and at the Fermi level can be too high.", "The f shell of La is empty in the free atom, so its count is mixed in from other states, and its weight in the filled states and at the Fermi level depends much on the projection.", "These states are calculated without spin–orbit coupling, which would split Sn 5p.", "The remaining notes are on the crystal's structure and ground state.", "r²SCAN can give a metal moments that are too large, or that the real one lacks, and can choose the wrong order."], "values": {"filled_shells": {"La 5d": {"electrons_per_atom": 2.2, "centre_eV": -1.54, "lower_mark_eV": -5.4, "upper_mark_eV": -0.2}, "La 4f": {"electrons_per_atom": 0.1, "centre_eV": -1.44, "lower_mark_eV": -4.3, "upper_mark_eV": -0.2}, "Al 3p": {"electrons_per_atom": 2.2, "centre_eV": -2.44, "lower_mark_eV": -6.9, "upper_mark_eV": -0.6}, "Sn 5s": {"electrons_per_atom": 1.3, "centre_eV": -7.6, "lower_mark_eV": -8.5, "upper_mark_eV": -4.4}, "Sn 5p": {"electrons_per_atom": 2.9, "centre_eV": -2.18, "lower_mark_eV": -4.5, "upper_mark_eV": -1.1}}, "states_at_the_fermi_level_per_eV_per_atom": 0.41, "mean_states_per_eV_per_atom_in_ranges_from_the_fermi_level": {"−1.5 to 0 eV": 0.7, "−0.3 to 0 eV": 0.6, "0 to 0.3 eV": 0.39, "0 to 1.5 eV": 0.72}, "shares_at_the_fermi_level_percent": {"La 5d": 66, "Al 3p": 16, "Sn 5p": 7, "La 4f": 5, "Sn 5s": 1, "the rest": 5}, "states_at_the_fermi_level_per_eV_per_atom_of_its_element": {"La 5d": 0.63, "La 4f": 0.049, "Al 3p": 0.23, "Sn 5s": 0.008, "Sn 5p": 0.095}}, "structure": {"cell": {"a": 4.418, "b": 4.637, "c": 19.978}, "sites": [["La", "2a", 0, 0, 0], ["La", "4j", 0.5, 0, 0.1863], ["Al", "4i", 0, 0, 0.437], ["Sn", "4j", 0.5, 0, 0.3588]], "relaxed_in": "r²SCAN", "starting_structure": "a calculated one from the Alexandria database"}, "ground_state": {"method": "r²SCAN", "program": "our DFT code", "energy_above_hull_meV_per_atom": 0, "magnetic_order": "antiferromagnetic"}, "notes_on_the_results": {"notes": ["Within 1.5 eV of the Fermi level the density of states, per eV and atom and averaged over about 0.1 eV, is highest (1.66) at +1.45 eV. Within 1.5 eV of the Fermi level it is lowest (0.35) at +0.10 eV."]}, "run_times": {"this_property": ["Our DFT code, r²SCAN single point with density of states (14 atoms, 192 k-points, 840-point k-mesh for the density of states, spin-polarised): 99 s on 16 vCPUs (AMD EPYC)."]}}